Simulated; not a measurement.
{"formula": "TiFe6Ge", "space_group": "P4/mmm", "property": "magnetic ground state among collinear orders", "method": {"name": "r²SCAN", "program": "dft", "known_error": "On metals of V to Ni other than oxides and halides in our tests, it told rightly whether a magnet has a net moment or is an antiferromagnet in 82 of 96, made strong magnets' net moments 14% too large on average, and gave moments to 13 of 22 that have no magnetic order. Its competing phases and elements may have used any of our builds. Put on one zero, their energies agreed within 0.13 meV per atom in nine of ten, but about one magnetic run in fifty ended in another state."}, "notes": ["The moments are spins alone, and a site's is that within a sphere whose radius is about 0.4 of its atom's shortest bond.", "A label such as Fe1 counts that element's sites, in the structure's order.", "Moments that are too large can reverse the polarisation's sign, as they do in iron.", "r²SCAN puts the magnetic metals Cr, Fe and Co too low in energy beside many of their compounds, so one that has been made can seem unstable, most of all where that element is among its competing phases.", "In our tests r²SCAN made most magnetic metals' net moments too large, a few by over half. A weak moment can be several times too large, and even a large one may not be real."], "caution": "Some of these results are doubtful; see the notes after them.", "values": {"magnetic_order": "ferrimagnetic", "kind_of_order_is_decided_in_this_method": true, "net_moment_μB_per_formula_unit": 13.28, "magnetisation_T": 1.57, "site_moments_μB": {"Ti": -0.96, "Fe1": 2.81, "Fe2": 2.6, "Fe3": 2.5, "Ge": -0.07}, "spin_polarisation_at_fermi_level_percent": -43, "list_of_orders": [{"order": "parallel spins on Fe1, Fe2 and Fe3 with Ti opposed", "energy_meV_per_magnetic_atom": 0}, {"order": "spins opposed in 1/4 of the Fe1–Fe3 pairs at 2.52 Å, 1/4 of the Fe2–Fe3 pairs at 2.53 Å and none of the Fe3–Fe3 pairs at 2.87 Å", "energy_meV_per_magnetic_atom": 160}, {"order": "spins opposed in none of the Fe1–Fe3 pairs at 2.52 Å, half of the Fe2–Fe3 pairs at 2.53 Å and none of the Fe3–Fe3 pairs at 2.87 Å", "energy_meV_per_magnetic_atom": 167}, {"order": "spins opposed in all of the Fe1–Fe3 pairs at 2.52 Å, none of the Fe2–Fe3 pairs at 2.53 Å and none of the Fe3–Fe3 pairs at 2.87 Å", "energy_meV_per_magnetic_atom": 266}]}, "structure": {"cell": {"a": 4.131, "c": 5.777}, "sites": [["Ti", "1a", 0, 0, 0], ["Fe", "1b", 0, 0, 0.5], ["Fe", "1c", 0.5, 0.5, 0], ["Fe", "4i", 0, 0.5, 0.2515], ["Ge", "1d", 0.5, 0.5, 0.5]], "relaxed_in": "r²SCAN", "starting_structure": "a calculated one from the Open Quantum Materials Database"}, "ground_state": {"method": "r²SCAN", "program": "dft", "energy_above_hull_meV_per_atom": 96}, "notes_on_the_results": {"notes": ["By their coarse meshes of k-points, the list's energies can be several meV off.", "The polarisation is averaged over about 0.1 eV, and is negative since it favours the minority spin.", "This is the lowest state found from 18 collinear starts. The list's distances and energies, per Fe, are from rougher runs with fewer k-points, on the structure relaxed from parallel spins. With the two compared states relaxed and with the full k-points, the best other state of short period whose large spins aren't parallel (spins opposed in 1/4 of the Fe1–Fe3 pairs at 2.52 Å, 1/4 of Fe2–Fe3 at 2.53 Å and half of Fe3–Fe3 at 2.87 Å) lies 180 meV per Fe higher. An order that turns over less often, as with two layers up and two down, or unevenly, as with one spin in four, lies closer to parallel spins, at +136 meV per Fe with the full k-points, but isn't counted as the best other state. At least one more order whose period is longer than the shortest in its direction lies closer too, and isn't counted either. The list leaves out further states, from +191 up."]}}